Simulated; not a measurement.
{"formula": "Bi2RhS4Cl", "space_group": "C2/m", "property": "refractive index and optical absorption", "method": {"name": "r²SCAN+rVV10 by independent particles, moved to HSE06's gap, without excitons, local fields, phonons or spin–orbit coupling", "program": "dft", "known_error": "In our tests on 54 crystals with direct gaps over 1.2 eV, it missed the refractive index measured below the gap by 3% on average, while Abbe numbers were about a quarter too high, and absorption near the edge was often only half the measured."}, "notes": ["Local fields would lower the index and the absorption most for light polarised perpendicular to its layers. In our tests on four layered semiconductors, that index less the one within the layers was 0.2 to 0.6 too high, so a large birefringence may be half the real one, and a small one many times too small or of the wrong sign. If p, d or f levels of Bi form a band edge, spin–orbit coupling mixes them, which can brighten a weak or forbidden transition, though not one that parity forbids, and can shrink the spread between polarisations.", "The onsets share the error of HSE06's gap. In our tests on 13 compounds of Ru, Rh or Os without moments, to which it gave under 2.3 eV, HSE06's gap was always wider than the measured one, by 0.35 eV on average."], "caution": "Some of these results are doubtful; see the notes after them.", "values": {"refractive_index_at_long_wavelengths": 3.3, "electronic_permittivity": 10.9, "refractive_index_at_589_nm": 4.31, "refractive_index_at_589_nm_by_polarisation": {"nearly perpendicular to the ab plane": 3.47, "at 3° from a": 4.14, "along b": 5.14}, "birefringence_at_long_wavelengths": 0.658, "birefringence_at_589_nm": 1.671, "abbe_number": null, "onset_of_direct_absorption_at_1_per_μm_eV": 1.66, "onset_above_band_gap_eV": 0.3, "onset_of_direct_absorption_at_10_per_μm_eV": 2.11, "direct_absorption_at_589_nm_per_μm": 9.6, "efficiency_of_an_ideal_solar_cell_0.5_μm_thick_by_direct_absorption_percent": 22.1}, "structure": {"cell": {"a": 11.583, "b": 3.766, "c": 8.978, "beta": 115.24}, "sites": [["Bi", "4i", 0.1945, 0, 0.7407], ["Rh", "2a", 0, 0, 0], ["S", "4i", 0.1542, 0, 0.2841], ["S", "4i", 0.3871, 0, 0.0436], ["Cl", "2d", 0, 0.5, 0.5]], "relaxed_in": "r²SCAN+rVV10", "starting_structure": "a calculated one, made by putting other elements into a structure from the Materials Project or the Crystallography Open Database and relaxing it with the learned potential PET-OMat"}, "ground_state": {"method": "r²SCAN+rVV10", "program": "dft", "energy_above_hull_meV_per_atom": 36, "magnetic_order": "none"}, "notes_on_the_results": {"notes": ["Every transition is moved up by 0.47 eV, which makes the least direct gap 1.58 eV, as in HSE06. The band gap in HSE06 is 1.35 eV, and without phonons nothing is absorbed between the two.", "The transition across r²SCAN+rVV10's least direct gap, at Γ, is weak: its Kane energy 2|p|²/m is 0.37 eV, as a mean over polarisations. The first transition at that point whose mean Kane energy is 1 eV or more lies 0.24 eV higher.", "Some polarisation reaches 1 per μm at 1.59 eV, and at 1.90 eV all of them do, a spread of 0.31 eV. The first polarisation lies at 43° from a and the last at 14° from c, 59° apart.", "Up to 9 eV, the mean ε₂, smoothed by 0.1 eV, has peaks of 9.4 at 2.5 eV and 15 at 4.3 eV.", "Light of 589 nm lies above the direct gap, so the index there is the real part of a complex one, which we haven't tested and which can change fast with the wavelength. The mean index doesn't rise from 656 nm to 486, where it is 3.98 and 3.77, so it has no Abbe number.", "Sunlight (AM1.5G) offers 34.6 mA/cm² above the band gap of 1.35 eV, of which a film 500 nm thick on a mirror, with no reflection at its front, absorbs 23.0 by direct transitions. With only the radiative loss of a perfect absorber with that gap, a film's efficiency would be 22.1%.", "Spin–orbit coupling, which is left out, narrows the least direct gap by 0.11 eV, and may move the onsets by as much.", "The remaining notes are on the crystal's structure and ground state.", "In our tests on compounds of Rh, Ir, Pd, Pt or Au with oxygen or a halogen, so narrow a gap in r²SCAN+rVV10 was typically 45 to 65% narrower than HSE06's, which may itself be too wide."]}, "run_times": {"this_property": ["HSE06 single point with band energies (8 atoms, 108 k-points, bands at 9 k-points): 21 s on 16 vCPUs (Intel Xeon).", "r²SCAN+rVV10 single point with independent-particle optics (8 atoms, 240 k-points, 78 bands, k·p interpolation between the k-points): 86 s on 4 vCPUs (Intel Xeon).", "r²SCAN+rVV10 single point with independent-particle optics (8 atoms, 240 k-points, 1 k-point for the optics, 18 empty bands): 49 s on 4 vCPUs (Intel Xeon).", "Together these used 15 vCPU-minutes."]}}